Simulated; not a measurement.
{"formula": "C16H18Cu3N2O18P4", "space_group": "P-1", "property": "electric field gradients and quadrupole couplings", "method": {"name": "r²SCAN+rVV10", "program": "dft", "known_error": "In our tests on 74 crystals, none a known magnet or with a U, 83 quadrupole couplings lay typically 10% from the measured ones, but small ones can be far off, and in four salts with nearly degenerate d orbitals Fe's Mössbauer splittings were mostly 1.6 to 3 times too large."}, "notes": ["The gradients are for atoms at rest. Vzz is the tensor's principal value of largest size. A coupling is the size of eQVzz/h, for the isotope's tabulated quadrupole moment Q (Stone, IAEA, INDC(NDS)-0833, 2021). A site's number counts its element's sites in the structure's order.", "The gradients are those of the magnetic state, whose order, uneven filling of the orbitals or slight distortion can give a site a gradient or an asymmetry that the structure's symmetry forbids. Where it makes a site's atoms differ, the largest is given. An NQR line leaves out the hyperfine field of that order, which would split it.", "Our tests had no ²H, and no ¹⁴N in a molecule. Where water or a CH₃, NH₃ or NH₄ group turns, a measured coupling is an average, and can be far smaller.", "The remaining notes are on the crystal's structure and ground state.", "r²SCAN binds monovalent Cu in oxides too weakly against divalent Cu and the metal, by about 0.1 eV for each Cu atom in our test against measurement. So it makes Cu₂O unstable against CuO and Cu, though the real one is stable.", "Without a U, the gap in r²SCAN+rVV10 of a compound with moments on an open d shell can be several times too narrow.", "r²SCAN+rVV10 can choose the wrong magnetic order, or give one to a crystal that really has none."], "caution": "Some of these results are doubtful; see the notes after them.", "values": {"sites": {"N": {"Vzz_1e21_V_per_m2": 1.76, "asymmetry": 0.55, "isotope": "14N", "quadrupole_coupling_size_MHz": 0.87, "highest_NQR_line_MHz": 0.773}, "H1": {"Vzz_1e21_V_per_m2": 2.53, "asymmetry": 0.12, "isotope": "2H", "quadrupole_coupling_size_MHz": 0.175, "highest_NQR_line_MHz": 0.137}, "H2": {"Vzz_1e21_V_per_m2": 3.23, "asymmetry": 0.19, "isotope": "2H", "quadrupole_coupling_size_MHz": 0.223, "highest_NQR_line_MHz": 0.178}, "H3": {"Vzz_1e21_V_per_m2": 2.76, "asymmetry": 0.13, "isotope": "2H", "quadrupole_coupling_size_MHz": 0.191, "highest_NQR_line_MHz": 0.149}, "H4": {"Vzz_1e21_V_per_m2": 2.71, "asymmetry": 0.08, "isotope": "2H", "quadrupole_coupling_size_MHz": 0.187, "highest_NQR_line_MHz": 0.144}, "H5": {"Vzz_1e21_V_per_m2": 2.56, "asymmetry": 0.07, "isotope": "2H", "quadrupole_coupling_size_MHz": 0.177, "highest_NQR_line_MHz": 0.136}, "H6": {"Vzz_1e21_V_per_m2": 2.73, "asymmetry": 0.05, "isotope": "2H", "quadrupole_coupling_size_MHz": 0.188, "highest_NQR_line_MHz": 0.144}, "H7": {"Vzz_1e21_V_per_m2": 2.62, "asymmetry": 0.03, "isotope": "2H", "quadrupole_coupling_size_MHz": 0.181, "highest_NQR_line_MHz": 0.137}, "H8": {"Vzz_1e21_V_per_m2": 2.9, "asymmetry": 0.06, "isotope": "2H", "quadrupole_coupling_size_MHz": 0.2, "highest_NQR_line_MHz": 0.153}, "H9": {"Vzz_1e21_V_per_m2": 2.81, "asymmetry": 0.06, "isotope": "2H", "quadrupole_coupling_size_MHz": 0.194, "highest_NQR_line_MHz": 0.149}, "Cu1": {"Vzz_1e21_V_per_m2": -9.08, "asymmetry": 0.26, "Vzz_axis": "at 86° to its shortest bond (to O)", "isotope": "63Cu", "quadrupole_coupling_size_MHz": 48.3, "highest_NQR_line_MHz": 24.4}, "Cu2": {"Vzz_1e21_V_per_m2": -14.7, "asymmetry": 0.28, "Vzz_axis": "at 82° to its shortest bond (to O)", "isotope": "63Cu", "quadrupole_coupling_size_MHz": 78.2, "highest_NQR_line_MHz": 39.6}, "C1": {"Vzz_1e21_V_per_m2": 3.03, "asymmetry": 0.46}, "C2": {"Vzz_1e21_V_per_m2": -3.45, "asymmetry": 0.75}, "C3": {"Vzz_1e21_V_per_m2": -4.03, "asymmetry": 0.79}, "C4": {"Vzz_1e21_V_per_m2": -1.24, "asymmetry": 0.79}, "C5": {"Vzz_1e21_V_per_m2": 2.87, "asymmetry": 0.14}, "C6": {"Vzz_1e21_V_per_m2": 3.0, "asymmetry": 0.1}, "C7": {"Vzz_1e21_V_per_m2": 3.67, "asymmetry": 0.3}, "C8": {"Vzz_1e21_V_per_m2": 4.2, "asymmetry": 0.15}, "P1": {"Vzz_1e21_V_per_m2": 2.77, "asymmetry": 0.56}, "P2": {"Vzz_1e21_V_per_m2": -0.74, "asymmetry": 0.99}, "O1": {"Vzz_1e21_V_per_m2": 9.06, "asymmetry": 0.41, "isotope": "17O", "quadrupole_coupling_size_MHz": 5.61, "highest_NQR_line_MHz": 1.63}, "O2": {"Vzz_1e21_V_per_m2": 9.39, "asymmetry": 0.52, "isotope": "17O", "quadrupole_coupling_size_MHz": 5.81, "highest_NQR_line_MHz": 1.66}, "O3": {"Vzz_1e21_V_per_m2": 8.69, "asymmetry": 0.54, "isotope": "17O", "quadrupole_coupling_size_MHz": 5.38, "highest_NQR_line_MHz": 1.54}, "O4": {"Vzz_1e21_V_per_m2": 7.67, "asymmetry": 0.09, "isotope": "17O", "quadrupole_coupling_size_MHz": 4.75, "highest_NQR_line_MHz": 1.42}, "O5": {"Vzz_1e21_V_per_m2": 10.9, "asymmetry": 0.71, "isotope": "17O", "quadrupole_coupling_size_MHz": 6.74, "highest_NQR_line_MHz": 1.87}, "O6": {"Vzz_1e21_V_per_m2": 9.17, "asymmetry": 0.38, "isotope": "17O", "quadrupole_coupling_size_MHz": 5.68, "highest_NQR_line_MHz": 1.66}, "O7": {"Vzz_1e21_V_per_m2": 16.7, "asymmetry": 0.94, "isotope": "17O", "quadrupole_coupling_size_MHz": 10.3, "highest_NQR_line_MHz": 2.76}, "O8": {"Vzz_1e21_V_per_m2": -9.23, "asymmetry": 0.88, "isotope": "17O", "quadrupole_coupling_size_MHz": 5.71, "highest_NQR_line_MHz": 1.54}, "O9": {"Vzz_1e21_V_per_m2": -8.9, "asymmetry": 0.89, "isotope": "17O", "quadrupole_coupling_size_MHz": 5.51, "highest_NQR_line_MHz": 1.48}}}, "structure": {"cell": {"a": 8.286, "b": 8.754, "c": 9.615, "alpha": 109.36, "beta": 100.13, "gamma": 108.46}, "sites": [["N", "2i", 0.2433, 0.5332, 0.1084], ["H", "2i", 0.1286, 0.5056, 0.6126], ["H", "2i", 0.1528, 0.8949, 0.4765], ["H", "2i", 0.157, 0.4098, 0.0922], ["H", "2i", 0.2098, 0.6483, 0.3216], ["H", "2i", 0.2823, 0.43, 0.8956], ["H", "2i", 0.3506, 0.9708, 0.922], ["H", "2i", 0.4236, 0.8638, 0.7698], ["H", "2i", 0.4246, 0.9504, 0.3728], ["H", "2i", 0.4918, 0.2824, 0.0644], ["Cu", "1a", 0, 0, 0], ["Cu", "2i", 0.2739, 0.2444, 0.5227], ["C", "2i", 0.1905, 0.9022, 0.6897], ["C", "2i", 0.279, 0.673, 0.2406], ["C", "2i", 0.3214, 0.5483, 0], ["C", "2i", 0.3735, 0.9663, 0.8126], ["C", "2i", 0.4002, 0.8379, 0.2682], ["C", "2i", 0.4459, 0.71, 0.0244], ["C", "2i", 0.4842, 0.4402, 0.4154], ["C", "2i", 0.4897, 0.8584, 0.1605], ["P", "2i", 0.0328, 0.7084, 0.7029], ["P", "2i", 0.0955, 0.071, 0.7282], ["O", "2i", 0.0097, 0.2262, 0.1457], ["O", "2i", 0.0992, 0.0119, 0.3765], ["O", "2i", 0.1131, 0.1374, 0.9009], ["O", "2i", 0.1248, 0.3898, 0.4444], ["O", "2i", 0.1327, 0.5864, 0.7173], ["O", "2i", 0.2098, 0.2228, 0.6979], ["O", "2i", 0.2139, 0.8502, 0.5409], ["O", "2i", 0.3979, 0.2768, 0.3704], ["O", "2i", 0.4527, 0.4846, 0.6654]], "relaxed_in": "r²SCAN+rVV10", "starting_structure": "a measured one from the Crystallography Open Database"}, "ground_state": {"method": "r²SCAN+rVV10", "program": "dft", "energy_above_hull_meV_per_atom": 210, "magnetic_order": "antiferromagnetic"}, "notes_on_the_results": {"notes": ["By Löwdin's projections, Cu1's d orbitals hold 9.25 electrons, and dxy + dx²−y² − (dxz + dyz)/2 − dz² is −0.63, with z along the axis of Vzz; Cu2's d orbitals hold 9.26 electrons, and dxy + dx²−y² − (dxz + dyz)/2 − dz² is −0.63, with z along the axis of Vzz. These counts move charge from anions to cations, so they compare only between sites with like neighbours, and to about 0.03 electron. A positive imbalance makes Vzz more positive, but uneven p orbitals, which aren't counted, often outweigh it.", "Where the asymmetry is near 1, Vzz's sign and axis say little.", "The remaining notes are on the crystal's structure and ground state.", "Its volume ends 5% smaller than in the measured structure from which it began. The calculation leaves out thermal and zero-point expansion."]}, "run_times": {"this_property": ["r²SCAN+rVV10 single point with electric field gradients (122 atoms, 40 k-points, spin-polarised): 3.5 min on 16 vCPUs (AMD EPYC).", "r²SCAN+rVV10 single point (122 atoms, 40 k-points, spin-polarised): 5.1 min on 16 vCPUs (AMD EPYC).", "Together these used 2.3 vCPU-hours."]}}